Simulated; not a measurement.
{"series": "Ions by the loss of SH from InMeₙ(SH), in the gas", "what_changes": "the number of Me ligands, n", "about": "These values are gathered from the members' own records, and the series may have further members that aren't given here. A pair of members is compared in the methods that have both. The methods disagree on it if two put it in opposite orders, each by more than any stated margin, and it's otherwise too close to tell if one is within that margin. Signs are counted likewise. A percentage is null where the mean size is within the margin. Agreement between methods doesn't show that they're right.", "quantities": [{"quantity": "the threshold at 0 K of dissociative attachment, with the electron on what is lost, in eV", "methods_and_checks": ["A threshold is the least energy that an electron has to bring for the parts at rest, with no barrier or resonance calculated, and a negative one means that the step gives out energy. Single points in PySCF, in a triple-zeta basis with diffuse functions (quadruple zeta for CCSD(T)), on ωB97X-D3(BJ) structures, with a shared spin–orbit shift and, unless the value is vertical, zero-point energy. A member may never have been made. Each ion has the lowest form that any start reached. Other isomers weren't searched for, and may lie lower. Thresholds of attachment aren't checked against measurements."], "members": [{"member": "e⁻ + In(SH) → In + SH⁻", "ωB97M-V": 0.92, "PBE0-D3(BJ)": 1.0, "r²SCAN-D4": 1.0, "B2GP-PLYP-D3(BJ)": 1.06, "CCSD(T)": 0.94}, {"member": "e⁻ + InMe(SH) → InMe + SH⁻", "ωB97M-V": -0.44, "PBE0-D3(BJ)": -0.28, "r²SCAN-D4": -0.22, "B2GP-PLYP-D3(BJ)": -0.39, "CCSD(T)": -0.49}, {"member": "e⁻ + InMe2(SH) → InMe2 + SH⁻", "ωB97M-V": 1.16, "PBE0-D3(BJ)": 1.17, "r²SCAN-D4": 1.1, "B2GP-PLYP-D3(BJ)": 1.21, "CCSD(T)": 1.17}], "agreement": {"margin": 0.05, "all methods": {"on_each_member's_sign": {"agree": 3, "disagree": 0}, "on_each_pair's_order": {"agree": 3, "disagree": 0}}, "PBE0-D3(BJ) against ωB97M-V": {"on_each_member's_sign": {"agree": 3, "disagree": 0}, "on_each_pair's_order": {"agree": 3, "disagree": 0}, "mean_difference": 0.0833, "mean_absolute_difference_as_percent_of_the_mean_size": 9.9, "mean_absolute_difference_in_changes_between_members_as_percent_of_their_mean_size": 9.4}, "r²SCAN-D4 against ωB97M-V": {"on_each_member's_sign": {"agree": 3, "disagree": 0}, "on_each_pair's_order": {"agree": 3, "disagree": 0}, "mean_difference": 0.08, "mean_absolute_difference_as_percent_of_the_mean_size": 14.3, "mean_absolute_difference_in_changes_between_members_as_percent_of_their_mean_size": 17.5}, "B2GP-PLYP-D3(BJ) against ωB97M-V": {"on_each_member's_sign": {"agree": 3, "disagree": 0}, "on_each_pair's_order": {"agree": 3, "disagree": 0}, "mean_difference": 0.08, "mean_absolute_difference_as_percent_of_the_mean_size": 9.5, "mean_absolute_difference_in_changes_between_members_as_percent_of_their_mean_size": 5.6}, "CCSD(T) against ωB97M-V": {"on_each_member's_sign": {"agree": 3, "disagree": 0}, "on_each_pair's_order": {"agree": 3, "disagree": 0}, "mean_difference": -0.00667, "mean_absolute_difference_as_percent_of_the_mean_size": 3.2, "mean_absolute_difference_in_changes_between_members_as_percent_of_their_mean_size": 4.4}}}, {"quantity": "the threshold at 0 K of dissociative ionisation, in eV", "methods_and_checks": ["A threshold is the least energy that an electron has to bring for the parts at rest, with no barrier or resonance calculated, and a negative one means that the step gives out energy. Single points in PySCF, in a triple-zeta basis with diffuse functions (quadruple zeta for CCSD(T)), on ωB97X-D3(BJ) structures, with a shared spin–orbit shift and, unless the value is vertical, zero-point energy. A member may never have been made. Each ion has the lowest form that any start reached. Other isomers weren't searched for, and may lie lower. The check that follows covers only the members that are marked as within it. On 16 measured thresholds of dissociative ionisation (of halomethanes, three hydrides and three carbonyls), ωB97M-V is off by a mean of 0.25 eV (2.1%), which passes the limit of 3% that was set beforehand, as do its trends."], "members": [{"member": "e⁻ + In(SH) → In⁺ + SH + 2 e⁻", "ωB97M-V": 8.95, "PBE0-D3(BJ)": 9.02, "r²SCAN-D4": 9.11, "B2GP-PLYP-D3(BJ)": 8.96, "CCSD(T)": 8.94}, {"member": "e⁻ + InMe(SH) → InMe⁺ + SH + 2 e⁻", "ωB97M-V": 9.23, "PBE0-D3(BJ)": 9.2, "r²SCAN-D4": 9.24, "B2GP-PLYP-D3(BJ)": 9.11, "CCSD(T)": 9.18}, {"member": "e⁻ + InMe2(SH) → InMe2⁺ + SH + 2 e⁻", "ωB97M-V": 9.24, "PBE0-D3(BJ)": 9.17, "r²SCAN-D4": 9.21, "B2GP-PLYP-D3(BJ)": 9.18, "CCSD(T)": 9.27}], "agreement": {"margin": 0.05, "all methods": {"on_each_member's_sign": {"agree": 3, "disagree": 0}, "on_each_pair's_order": {"agree": 2, "disagree": 0, "too_close_to_tell": 1}}, "PBE0-D3(BJ) against ωB97M-V": {"on_each_member's_sign": {"agree": 3, "disagree": 0}, "on_each_pair's_order": {"agree": 2, "disagree": 0, "too_close_to_tell": 1}, "mean_difference": -0.01, "mean_absolute_difference_as_percent_of_the_mean_size": 0.6, "mean_absolute_difference_in_changes_between_members_as_percent_of_their_mean_size": 48.3}, "r²SCAN-D4 against ωB97M-V": {"on_each_member's_sign": {"agree": 3, "disagree": 0}, "on_each_pair's_order": {"agree": 2, "disagree": 0, "too_close_to_tell": 1}, "mean_difference": 0.0467, "mean_absolute_difference_as_percent_of_the_mean_size": 0.7, "mean_absolute_difference_in_changes_between_members_as_percent_of_their_mean_size": 65.5}, "B2GP-PLYP-D3(BJ) against ωB97M-V": {"on_each_member's_sign": {"agree": 3, "disagree": 0}, "on_each_pair's_order": {"agree": 2, "disagree": 0, "too_close_to_tell": 1}, "mean_difference": -0.0567, "mean_absolute_difference_as_percent_of_the_mean_size": 0.7, "mean_absolute_difference_in_changes_between_members_as_percent_of_their_mean_size": 44.8}, "CCSD(T) against ωB97M-V": {"on_each_member's_sign": {"agree": 3, "disagree": 0}, "on_each_pair's_order": {"agree": 2, "disagree": 0, "too_close_to_tell": 1}, "mean_difference": -0.01, "mean_absolute_difference_as_percent_of_the_mean_size": 0.3, "mean_absolute_difference_in_changes_between_members_as_percent_of_their_mean_size": 27.6}}}, {"quantity": "the threshold at 0 K of dissociative attachment, with the electron on what remains, in eV", "methods_and_checks": ["A threshold is the least energy that an electron has to bring for the parts at rest, with no barrier or resonance calculated, and a negative one means that the step gives out energy. Single points in PySCF, in a triple-zeta basis with diffuse functions (quadruple zeta for CCSD(T)), on ωB97X-D3(BJ) structures, with a shared spin–orbit shift and, unless the value is vertical, zero-point energy. A member may never have been made. Each ion has the lowest form that any start reached. Other isomers weren't searched for, and may lie lower. Thresholds of attachment aren't checked against measurements."], "members": [{"member": "e⁻ + In(SH) → In⁻ + SH", "note": "One determinant may give only part of the spin–orbit lowering of the free In⁻, so thresholds that produce it may be too high.", "ωB97M-V": 2.95, "PBE0-D3(BJ)": 2.82, "r²SCAN-D4": 2.75, "B2GP-PLYP-D3(BJ)": 3.0, "CCSD(T)": 2.89}, {"member": "e⁻ + InMe(SH) → InMe⁻ + SH", "ωB97M-V": 1.73, "PBE0-D3(BJ)": 1.69, "r²SCAN-D4": 1.69, "B2GP-PLYP-D3(BJ)": 1.68, "CCSD(T)": 1.6}, {"member": "e⁻ + InMe2(SH) → InMe2⁻ + SH", "ωB97M-V": 2.2, "PBE0-D3(BJ)": 2.21, "r²SCAN-D4": 2.14, "B2GP-PLYP-D3(BJ)": 2.16, "CCSD(T)": 2.1}], "agreement": {"margin": 0.05, "all methods": {"on_each_member's_sign": {"agree": 3, "disagree": 0}, "on_each_pair's_order": {"agree": 3, "disagree": 0}}, "PBE0-D3(BJ) against ωB97M-V": {"on_each_member's_sign": {"agree": 3, "disagree": 0}, "on_each_pair's_order": {"agree": 3, "disagree": 0}, "mean_difference": -0.0533, "mean_absolute_difference_as_percent_of_the_mean_size": 2.6, "mean_absolute_difference_in_changes_between_members_as_percent_of_their_mean_size": 11.5}, "r²SCAN-D4 against ωB97M-V": {"on_each_member's_sign": {"agree": 3, "disagree": 0}, "on_each_pair's_order": {"agree": 3, "disagree": 0}, "mean_difference": -0.1, "mean_absolute_difference_as_percent_of_the_mean_size": 4.4, "mean_absolute_difference_in_changes_between_members_as_percent_of_their_mean_size": 13.1}, "B2GP-PLYP-D3(BJ) against ωB97M-V": {"on_each_member's_sign": {"agree": 3, "disagree": 0}, "on_each_pair's_order": {"agree": 3, "disagree": 0}, "mean_difference": -0.0133, "mean_absolute_difference_as_percent_of_the_mean_size": 2.0, "mean_absolute_difference_in_changes_between_members_as_percent_of_their_mean_size": 8.2}, "CCSD(T) against ωB97M-V": {"on_each_member's_sign": {"agree": 3, "disagree": 0}, "on_each_pair's_order": {"agree": 3, "disagree": 0}, "mean_difference": -0.0967, "mean_absolute_difference_as_percent_of_the_mean_size": 4.2, "mean_absolute_difference_in_changes_between_members_as_percent_of_their_mean_size": 5.7}}}]}